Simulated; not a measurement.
{"formula": "NaMn(CO3)(PO4)", "space_group": "P2_1", "property": "magnetic ordering temperature, exchange couplings and magnons", "method": {"name": "r²SCAN+U (U = 1.7 eV on Mn) fit to collinear orders' energies, with a classical Monte Carlo", "program": "The DFT code and UppASD 6.0.2", "known_error": "On oxides and fluorides with a U it was mostly too low, and came within a quarter of the measured ordering temperature for 7 of 9 in our first test but only 1 of 11 in a second, where it gave 0.1 to 2 times the measured one, and it was far too high for a ferromagnetic iodide."}, "notes": ["These values belong to the calculated collinear order, which may well not be the real one, and another order would have others.", "The couplings are from the energies of collinear orders, with the relaxed crystal held. 16 runs were made, in cells of up to 44 atoms. The k-meshes have 18 to 36 points.", "The model leaves out anisotropy, which can hold a collinear order against a small gain.", "The Curie–Weiss temperature is much rougher than an ordering temperature, and can have the wrong sign where couplings compete.", "A coupling's neighbours are the number of such pairs that an atom of its first site has, on average.", "With the same couplings, quantum spins S would have mean-field and Curie–Weiss temperatures (S + 1)/S times as large as these classical ones.", "With a U the couplings and magnons may still be too strong. Classical spins order too low, which can hide that in the temperature.", "The remaining notes are on the crystal's structure and ground state.", "In our tests on oxides, the gap in r²SCAN with a U missed measured ones by 0.5 eV on average, and was about as often too wide as too narrow.", "r²SCAN+U can choose the wrong magnetic order, or give one to a crystal that really has none."], "caution": "Some of these results are doubtful; see the notes after them.", "structure": {"cell": {"a": 5.067, "b": 6.144, "c": 9.048, "beta": 88.14}, "sites": [["Na", "2a", 0.1951, 0, 0.2806], ["Mn", "2a", 0.2332, 0.1901, 0.8442], ["C", "2a", 0.3478, 0.1905, 0.5899], ["P", "2a", 0.2893, 0.6953, 0.9346], ["O", "2a", 0.105, 0.1966, 0.6472], ["O", "2a", 0.1224, 0.7018, 0.0778], ["O", "2a", 0.2238, 0.4994, 0.8363], ["O", "2a", 0.2299, 0.8881, 0.8336], ["O", "2a", 0.4079, 0.1784, 0.4592], ["O", "2a", 0.4154, 0.1873, 0.0275], ["O", "2a", 0.5153, 0.1969, 0.6991]], "relaxed_in": "r²SCAN+U (U = 1.7 eV on Mn)", "starting_structure": "a calculated one from the Materials Project"}, "values": {"neel_temperature_K": null, "mean_field_temperature_K": null, "curie_weiss_temperature_K": -22, "model_keeps_the_order": false, "magnon_bandwidth_meV": null, "mean_spins_with_what_they_induce_μB": {"Mn": 3.0}, "chief_couplings": [{"pair": "Mn–Mn", "distance_Å": 4.75, "neighbours": 2, "spins": "half opposed", "J_meV": -1.17}, {"pair": "Mn–Mn", "distance_Å": 5.02, "neighbours": 2, "spins": "half opposed", "J_meV": -0.68}, {"pair": "Mn–Mn", "distance_Å": 5.07, "neighbours": 2, "spins": "parallel", "J_meV": 0.22}, {"pair": "Mn–Mn", "distance_Å": 6.14, "neighbours": 2, "spins": "opposed", "J_meV": -1.22}, {"pair": "Mn–Mn", "distance_Å": 7.38, "neighbours": 2, "spins": "half opposed", "J_meV": -0.02}, {"pair": "Mn–Mn", "distance_Å": 7.4, "neighbours": 2, "spins": "half opposed", "J_meV": 0.0}, {"pair": "Mn–Mn", "distance_Å": 7.96, "neighbours": 2, "spins": "opposed", "J_meV": 0.0}]}, "ground_state": {"method": "r²SCAN+U", "program": "dft", "energy_above_hull_meV_per_atom": 13, "magnetic_order": "antiferromagnetic"}, "notes_on_the_results": {"notes": ["They are fitted to E = −Σ J e·e over pairs of unit vectors, so a positive J favours parallel spins. There are 7 couplings, out to 8.0 Å, which take in those of longer bonds. The fit has no separate term for one bond within that reach, at 7.96 Å, so its coupling is either missing or taken in by others. The fit misses the energies by 0.00 meV per spin, where those energies span 4.3 meV per spin.", "All of one atom's couplings add up to: Mn +2.88 meV. In such a sum each counts as positive where it favours this order. In the model, parallel spins lie 4.3 meV per spin above this order, with the structure held.", "Cooled in UppASD, the model ends in a spiral or canted state, 0.36 meV per spin below this order. That gain is 19.9% of the cooled state's energy. In that state the Mn–Mn pairs at 4.75 Å that are parallel in this order have a mean cosine of −0.38, and the Mn–Mn pairs at 5.02 Å that are parallel in this order have a mean cosine of −0.38.", "In a classical Monte Carlo (UppASD) the cooled state orders at 5.4 K, against 14 K in mean field. Since that state isn't the collinear order that was calculated, neither of its temperatures is given as a value. In one direction its order has next to no stiffness, since its layers or chains are hardly coupled or since couplings cancel, and a lone layer or chain of such spins never quite orders. So the Monte Carlo's figure is only an estimate: the temperature at which the order spreads across the finite sample that was simulated, or across one of its layers. Whether and where the real crystal orders would depend on its anisotropy and on quantum fluctuations, which are left out.", "The remaining notes are on the crystal's structure and ground state.", "The crystal's relaxation moved far from the starting structure.", "Another structure of this formula, one from the Materials Project in space group P-1, lies 6 meV per atom below the crystal.", "In rougher runs, whose k-points may differ, another magnetic order lies only 0.9 meV per Mn above the one that is given, and has a gap in r²SCAN+U that is about 0.3 eV narrower."]}, "run_times": {"this_property": ["r²SCAN+U single point, 15 runs (spin-polarised): from 13 s (44 atoms, 18 k-points) to 59 s (44 atoms, 24 k-points) on 16 vCPUs, summing to 6.6 min.", "r²SCAN+U single point (22 atoms, 36 k-points, spin-polarised): 51 s on 4 vCPUs (Intel Xeon).", "UppASD, classical Heisenberg Monte Carlo temperature scan with the model's ground state (4 spins and 28 couplings per cell, supercells of some thousands of spins): 33 s on 16 vCPUs (Intel Xeon).", "Together these used 2.0 vCPU-hours."]}}